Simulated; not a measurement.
{"fragment": "Ir", "formula": "Ir", "covered_by": "O*, 4 in the cell, or 3.9 a nm²", "face": "Ir(111)", "about": "Part of a network of reactions for the thermal atomic layer deposition of Ir on itself. The slab was cut from the crystal at rev-vdW-DF2's lattice (a = 3.859 Å), and is 11.1 Å thick, with its lowest 67% of atoms held. In rev-vdW-DF2's tests of this slab with Cl, CO and an adatom, a finer k-mesh than the energies' moved an energy of adsorption by up to 0.02 eV (1.0%), a wider cell (where the site was the same) by 0.05 eV (2.3%), and more held layers by 0.06 eV (2.9%), where the percentages are of those energies' mean size.", "method": "Plane-wave PAW DFT in our DFT code. rev-vdW-DF2 made the structures and vibrations, from starts that learned potentials proposed, and r²SCAN+rVV10, optB88-vdW and RPBE are single points on those structures. optB88-vdW is close kin to rev-vdW-DF2, so their agreement shows little. RPBE has no dispersion, so it binds large fragments too weakly, to the slab and to each other. A star marks what is adsorbed. Energies are electronic, with no zero-point energy unless they say so. PET-MAD ran with D3 dispersion. The slab is Ir96, with its lowest 64 atoms held, in a cell of 1.03 nm² by 27.5 Å, with a dipole correction. Its k-mesh is 2×2 shifted for structures and 3×3 shifted for energies, which are extrapolated from a Gaussian smearing of 0.2 eV. Each energy had a search for lower electronic states. rev-vdW-DF2's also tested for a magnet, and the other methods have spin only where it found one. In a bond or a structure the slab's atoms are marked (s) and the layer's (l), and z is from the slab's highest atom under the layer alone. Atoms count as bonded within 1.22 times the sum of their covalent radii plus 0.1 Å, and hollows of different stacking aren't told apart. Wavenumbers are with the slab held still, so by the reduced mass the stretch of a bond to one of its atoms is too low, by up to about half where that atom is much the lighter. The layer is held still too, so the stretch of a heavy atom's bond to one of its light atoms can be several times too low. The layer's copies are spectators, and whatever the equation names is added to them. Every structure has that same count, which stay whole on the slab but are arranged anew, and its energy is taken against the layer alone, as its own search arranged it, which needn't be the lowest way. What is added can squeeze the spectators into the rest of a small cell, which can cost more than on a wide face at this coverage. Only a metal atom that is added, bare or in a complex, may bond to spectators, and not if one of its ligands is their like. Any other bond to one counts as another species, and so as another step. Whether such a layer would form, or last at a process's temperature, isn't tested here.", "the_layer_alone_in_rev-vdW-DF2": {"copies_by_their_bonds": {"O to 3 Ir": 4}}, "known_errors": ["Against 9 binding energies of H, O and small molecules on Ru, Rh and Ir, derived from measurements, the mean absolute error was 0.33 eV (29% of the mean size) in rev-vdW-DF2, 0.49 (43%) in r²SCAN+rVV10, 0.33 (29%) in optB88-vdW and 0.29 (25%) in RPBE. In rev-vdW-DF2, all of them were too strong. RPBE's error is mostly that of NH₃ and two alkanes, which it binds too weakly or not at all. In rev-vdW-DF2, 7 differences between them of over 0.2 eV (0.61 on average) were 25% off, and 100% had the right sign. So rev-vdW-DF2 missed our pass mark (0.2 eV and 25%, with differences under 50% off and 85% right in sign). Trends between faces are barely tested. No measured case had a halogen, a precursor or a large ligand, or was on Mo or a compound.", "That check is of clean faces. Among spectators only two values were checked, water's binding among O on Ru and CO's barrier to burning among O on Rh (with 0.44 of a layer, against the measured 0.5), and the mean absolute error was 0.18 eV (20% of the mean size) in rev-vdW-DF2, 0.33 (37%) in r²SCAN+rVV10, 0.18 (21%) in optB88-vdW and 0.27 (30%) in RPBE. These are too few for a pass.", "A lower arrangement may exist. A fragment that is no step's reactant has seldom had such a start.", "Of 161 random states and tops on covered faces, a search twice as long from another seed found one lower by over 0.1 eV for 29 (18%), by 1.12 eV at most, and only a higher one for 25. It found one for 1 of the 2 that had none.", "In 14 random cases with no spin in the narrower cells, VASP's r²SCAN+rVV10 gave the saddles' heights over their two ends within 0.008 eV of this program's on average (1.0% of their mean size), and 0.04 eV at worst."], "search": "The learned potential PET-MAD relaxed 72 starts, and then 64 changes to the lowest. Another learned potential relaxed the lowest again. DFT relaxed 5 of the proposed structures.", "reaction": "Ir(solid) → Ir*", "its_energy_eV": {"covered": {"rev-vdW-DF2": 1.3, "r²SCAN+rVV10": 1.49, "optB88-vdW": 1.16, "RPBE": 1.08, "range": "0.41 eV, 33% of their mean size (0.33 eV without RPBE)", "signs": "agree"}, "clean": {"rev-vdW-DF2": 1.83, "r²SCAN+rVV10": 1.93, "optB88-vdW": 1.73, "RPBE": 1.72}}, "rise_from_the_clean_face_eV": {"rev-vdW-DF2": -0.53, "r²SCAN+rVV10": -0.44, "optB88-vdW": -0.58, "RPBE": -0.64, "range": "0.20 eV, 37% of their mean size (0.14 eV without RPBE)", "signs": "agree"}, "in_rev-vdW-DF2": {"bonded": "Ir to 2 Ir; Ir to a spectator's O (×2)", "bonded_on_the_clean_face": "Ir to 3 Ir", "bonds_to_the_slab_Å": {"Ir1–Ir(s)": [2.56, 2.56]}, "bader_charge_e": 0.81, "work_function_eV": {"the_layer_alone": 6.01, "with_it": 5.72}, "wavenumbers_cm-1": "93 143 248", "to_the_nearest_spectators_Å": ["Ir1–O(l) 1.85", "Ir1–O(l) 1.86", "Ir1–O(l) 4.89"], "structure_Å": "Ir1 0.00 0.00 2.07; Ir(s) 0.66 -1.27 -0.06; Ir(s) -0.76 1.19 -0.07; O(l) 1.60 0.92 1.99; O(l) -1.60 -0.93 1.96; O(l) -4.81 0.36 1.27"}, "run_times": ["a search for a fragment's layers with the learned potential PET-MAD (114 atoms): 1,346 s on 16 vCPUs (AMD EPYC).", "anneals by molecular dynamics, and relaxations with a learned potential, and not DFT (100 atoms): 142 s on one shared H100.", "relaxations with a learned potential, and not DFT, 2 runs (100 to 101 atoms): 1 s each on one shared H100.", "rev-vdW-DF2 relaxation of a slab in our DFT code, 9 runs (100 to 101 atoms): 65 to 870 s each on 16 vCPUs (AMD EPYC, Intel Xeon).", "rev-vdW-DF2 single point on a slab in our DFT code, with a search for lower electronic states, 3 runs (100 to 101 atoms): 51 to 544 s each on 16 vCPUs (AMD EPYC).", "a search for a fragment's poses with the learned potential PET-MAD (97 atoms): 60 s on 16 vCPUs (AMD EPYC).", "a search for a fragment's poses among spectators with the learned potential PET-MAD (101 atoms): 496 s on 16 vCPUs (Intel Xeon).", "r²SCAN+rVV10 single point on a slab in our DFT code, with a search for lower electronic states, 2 runs (100 to 101 atoms): 220 to 467 s each on 16 vCPUs (AMD EPYC, Intel Xeon).", "optB88-vdW single point on a slab in our DFT code, with a search for lower electronic states, 2 runs (100 to 101 atoms): 72 to 141 s each on 16 vCPUs (AMD EPYC, Intel Xeon).", "RPBE single point on a slab in our DFT code, with a search for lower electronic states, 2 runs (100 to 101 atoms): 43 to 94 s each on 16 vCPUs (AMD EPYC).", "rev-vdW-DF2 force constants of an adsorbate by finite differences in our DFT code (101 atoms): 238 s on 16 vCPUs (AMD EPYC)."]}